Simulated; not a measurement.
{"material": "Zr₂Pd on O-terminated diamond(110)", "family": "contacts to diamond", "design": {"semiconductor": "diamond", "face": "(110)", "contact": "Zr2Pd", "termination": "O"}, "name": "Zr₂Pd on O-terminated diamond(110)", "semiconductor": "diamond", "semiconductor_face": "(110)", "contact": "Zr2Pd", "contact_structure": "relaxed from COD 1522408", "contact_space_group": "I4/mmm", "spin": "none, so any magnetic order is left out", "terminating_element": "O", "segregated_element": null, "method": "Periodic cells of alternating semiconductor and contact, each with two interfaces and its own orientation of the contact, which takes the strain. The learned potential PET-MAD chose each cell's endings and arrangement. Our DFT code then relaxed all but the semiconductor's middle in r²SCAN (PAW, 480 eV). A barrier joins r²SCAN's Fermi level to the bulk's HSE06 band edges through the electrostatic potential in that middle, with spin–orbit coupling in the valence edge. It and the interface energy are means of the cell's two interfaces. The interface energy is against the bulk semiconductor and the strained contact, whose strain energy is the learned potential's, at the chemical potentials given, which are in the middle of any range that is left free, and against the pure element for any added atoms. That with no reservoir has each cell at the potentials that favour it least, of those that the two crystals allow. A relaxation has settled once its forces are under 0.12 eV/Å and the next step promises under 0.03 eV, or once they are under 0.35 eV/Å and two steps have gained under 0.03 eV.", "check_against_measurements": {"summary": "This method failed its comparison with measurements on such contacts. Against published hole barriers of 38 contacts on bare or terminated diamond, it was 0.62 eV off (root mean square), and 0.31 eV too high on average. The difference between two contacts or terminations was 0.66 eV off, which ties with the 0.67 eV of predicting none. Compounds and interface energies are unchecked. That comparison came before terminated faces were made to keep their order, and a rerun of most of those cases was no better. The calculated gap is 5.30 eV, against a measured 5.47 (as quoted by Baumann and Nemanich, Journal of Applied Physics 83, 2072, 1998). So these values are this method's, and aren't known to be a real contact's.", "properties": {}}, "notes": ["with one cell, the barrier is that of the arrangement found, and another search could give a different one", "the interface energy includes the added atoms' binding, against their own gas or crystal, so it can be negative", "every interface is clean and at 0 K; the search lets the outer 3 to 4 Å of each crystal mix, which for a reactive metal can take up most or all of the contact, as that may be only 11 Å thick", "the search is short and can miss the lowest arrangement, and the barriers have no image lowering or band bending", "the k-mesh is shifted to leave out the zone's centre, so states at a band's very edge aren't sampled; a negative barrier means that the Fermi level lies in the band, and its size is rough", "VASP supplied the band edges' small steps from the k-mesh to the true extrema, and the spin–orbit shift", "each face has one terminating atom for each of its outer atoms, and the search favoured arrangements that keep that layer on it under the contact"], "caution": "Some of these results are doubtful; see the notes after them.", "electron_barrier_eV": 2.8, "hole_barrier_eV": 2.49, "hse06_band_gap_eV": 5.3, "interface_energy_J_per_m2": -7.16, "interface_energy_with_no_reservoir_J_per_m2": -7.16, "values_are": "means over the cells", "cells_without_a_result": 0, "barrier_standard_error_eV": 0.52, "barrier_standard_error_is": "from the 0.52 eV by which such a contact's cells usually scatter", "chemical_potentials_against_the_elements_eV": {"C": 0.0, "Zr": -0.38, "Pd": -0.75}, "cells": [{"contact_face": "(001)", "contact_strains_percent": [6.8, 0.7], "area_angstrom2": 35.9, "formula": "C128O16Pd9Zr18", "electron_barrier_eV": 2.8, "hole_barrier_eV": 2.49, "interface_energy_J_per_m2": -7.16, "k_mesh": [6, 4, 1], "largest_force_eV_per_angstrom": 0.267, "relaxation_settled": true, "thickest_mixed_layer_angstrom": 0.0, "contact_atoms": 27, "contact_atoms_over_3.6_angstrom_from_the_semiconductors": 21, "structure_from_the_learned_potential": {"lattice_angstrom": [[-5.035, 0.0, 0.0], [-2.518, -7.121, 0.0], [0.074, -1.404, 38.501]], "species": ["Zr", "Zr", "Zr", "Pd", "Pd", "Pd", "Zr", "Zr", "Zr", "O", "O", "O", "O", "O", "O", "O", "O", "C", "C", "C", "C", "C", "C", "C", "C", "C", "C", "C", "C", "C", "C", "C", "C", "C", "C", "C", "C", "C", "C", "C", "C", "C", "C", "C", "C", "C", "C", "C", "C", "C", "C", "C", "C", "C", "C", "C", "C", "C", "C", "C", "C", "C", "C", "C", "C", "C", "C", "C", "C", "C", "C", "C", "C", "C", "C", "C", "C", "C", "C", "C", "C", "C", "C", "C", "C", "C", "C", "C", "C", "C", "C", "C", "C", "C", "C", "C", "C", "C", "C", "C", "C", "C", "C", "C", "C", "C", "C", "C", "C", "C", "C", "C", "C", "C", "C", "C", "C", "C", "C", "C", "C", "C", "C", "C", "C", "C", "C", "C", "C", "C", "C", "C", "C", "C", "C", "C", "C", "C", "C", "C", "C", "C", "C", "C", "C", "O", "O", "O", "O", "O", "O", "O", "Zr", "Zr", "Zr", "O", "Pd", "Pd", "Pd", "Zr", "Zr", "Zr", "Zr", "Zr", "Zr", "Pd", "Pd", "Pd", "Zr", "Zr", "Zr"], "cartesian_positions_angstrom": [[-5.018, -1.311, -15.642], [-5.06, -6.016, -15.626], [-2.442, -3.664, -15.527], [-2.524, -1.158, -14.158], [-2.635, -6.114, -14.083], [-4.839, -3.735, -14.025], [-5.042, -1.285, -12.296], [-5.037, -6.121, -12.078], [-2.557, -3.716, -11.911], [-3.725, -2.061, -11.066], [-1.317, -2.066, -11.075], [-6.398, -5.356, -10.884], [-3.675, -5.366, -10.875], [-5.036, -0.194, -10.648], [-2.522, -0.125, -10.563], [-5.029, -3.608, -10.37], [-2.522, -3.514, -10.089], [-1.266, -1.757, -9.538], [-3.772, -1.756, -9.537], [-5.036, -0.913, -9.493], [-2.519, -0.897, -9.463], [-6.304, -5.243, -9.428], [-3.768, -5.246, -9.423], [-5.035, -4.392, -9.342], [-2.519, -4.444, -9.191], [-6.295, -6.265, -8.25], [-3.78, -6.266, -8.248], [-5.038, -0.018, -8.225], [-2.52, -0.014, -8.206], [-3.776, -2.675, -8.188], [-1.26, -2.676, -8.19], [-5.035, -3.541, -8.118], [-2.518, -3.552, -8.034], [-5.036, -0.883, -6.939], [-3.78, -1.766, -6.938], [-1.257, -1.765, -6.94], [-2.519, -0.885, -6.933], [-6.297, -5.346, -6.932], [-3.779, -5.348, -6.931], [-5.038, -4.453, -6.902], [-2.52, -4.455, -6.852], [-2.518, -7.118, -5.674], [-5.036, -7.121, -5.669], [-6.293, -6.234, -5.673], [-3.779, -6.234, -5.672], [-3.779, -2.669, -5.662], [-1.26, -2.668, -5.663], [-5.037, -3.562, -5.652], [-2.52, -3.563, -5.629], [-5.037, -0.888, -4.409], [-2.518, -0.888, -4.409], [-3.778, -1.776, -4.406], [-5.036, -4.449, -4.398], [-6.294, -5.339, -4.404], [-1.259, -1.776, -4.406], [-3.777, -5.339, -4.403], [-2.518, -4.448, -4.389], [-5.036, -3.561, -3.147], [-6.294, -6.231, -3.147], [-2.518, -3.561, -3.147], [-3.777, -6.231, -3.147], [-2.518, 0.0, -3.147], [-3.777, -2.67, -3.147], [0.0, 0.0, -3.147], [-1.259, -2.67, -3.147], [-3.777, -1.78, -1.888], [-5.036, -4.451, -1.888], [-1.259, -1.78, -1.888], [-2.518, -4.451, -1.888], [-3.777, -5.341, -1.888], [-2.518, -0.89, -1.888], [-6.294, -5.341, -1.888], [-5.036, -0.89, -1.888], [-2.518, 0.0, -0.629], [-3.777, -2.67, -0.629], [0.0, 0.0, -0.629], [-1.259, -2.67, -0.629], [-2.518, -3.561, -0.629], [-3.777, -6.231, -0.629], [-5.036, -3.561, -0.629], [-6.294, -6.231, -0.629], [-3.777, -5.341, 0.629], [-2.518, -0.89, 0.629], [-6.294, -5.341, 0.629], [-5.036, -0.89, 0.629], [-1.259, -1.78, 0.629], [-2.518, -4.451, 0.629], [-3.777, -1.78, 0.629], [-5.036, -4.451, 0.629], [-2.518, -3.561, 1.888], [-3.777, -6.231, 1.888], [-5.036, -3.561, 1.888], [-6.294, -6.231, 1.888], [0.0, 0.0, 1.888], [-1.259, -2.67, 1.888], [-2.518, 0.0, 1.888], [-3.777, -2.67, 1.888], [-1.259, -1.78, 3.147], [-2.518, -4.451, 3.147], [-3.777, -1.78, 3.147], [-5.036, -4.451, 3.147], [-6.294, -5.341, 3.147], [-5.036, -0.89, 3.147], [-3.777, -5.341, 3.147], [-2.518, -0.89, 3.147], [-2.52, -7.124, 4.396], [-5.036, -3.564, 4.41], [-5.034, -7.12, 4.401], [-3.776, -2.673, 4.394], [-2.518, -3.563, 4.409], [-6.297, -6.234, 4.413], [-1.26, -2.673, 4.395], [-3.776, -6.228, 4.408], [-5.031, -0.886, 5.643], [-3.774, -1.791, 5.642], [-2.518, -0.885, 5.65], [-1.256, -1.783, 5.639], [-6.295, -5.338, 5.685], [-5.038, -4.461, 5.68], [-2.52, -4.463, 5.678], [-3.779, -5.338, 5.68], [-7.561, -7.093, 6.888], [-5.033, -7.096, 6.911], [-3.772, -2.696, 6.892], [-1.253, -2.697, 6.879], [-6.3, -6.214, 6.955], [-5.026, -3.587, 6.946], [-2.517, -3.577, 6.948], [-3.772, -6.21, 6.945], [-5.022, -0.889, 8.054], [-2.504, -0.894, 8.1], [-3.802, -1.759, 8.057], [-1.278, -1.761, 8.086], [-2.535, -4.442, 8.306], [-6.28, -5.343, 8.326], [-5.034, -4.48, 8.302], [-3.732, -5.355, 8.296], [-4.877, -0.184, 9.353], [-2.378, -0.114, 9.4], [-3.976, -2.468, 9.332], [-6.184, -6.417, 9.51], [-3.631, -6.386, 9.506], [-1.351, -2.652, 9.21], [-5.168, -3.42, 9.479], [-2.639, -3.211, 9.598], [-4.54, -1.369, 10.232], [-2.224, -0.934, 10.497], [-5.228, -3.796, 10.835], [-2.713, -3.422, 10.994], [-6.15, -6.084, 10.886], [-3.573, -5.846, 10.803], [-0.824, -1.389, 12.628], [-2.107, 0.09, 12.22], [-2.068, -4.876, 12.158], [-4.402, -2.575, 12.273], [-3.294, -1.084, 13.463], [-4.554, -4.81, 13.944], [-0.135, -0.043, 14.369], [-2.222, -3.045, 14.369], [-2.549, -0.332, 15.533], [-2.357, -5.08, 15.88], [-4.881, -2.747, 15.776], [-2.384, -2.654, 17.704], [-4.97, -0.349, 17.646], [-4.91, -5.09, 17.769], [-2.363, -5.083, 19.297], [-4.87, -2.672, 19.303], [-2.522, -0.322, 19.338], [-2.409, -2.715, 20.923], [-4.981, -0.308, 20.918], [-4.915, -5.065, 20.951]]}, "structure_relaxed_in_r2scan": {"lattice_angstrom": [[-5.035, 0.0, 0.0], [-2.518, -7.121, 0.0], [-0.445, -0.897, 38.728]], "species": ["Zr", "Zr", "Zr", "Pd", "Pd", "Pd", "Zr", "Zr", "Zr", "O", "O", "O", "O", "O", "O", "O", "O", "C", "C", "C", "C", "C", "C", "C", "C", "C", "C", "C", "C", "C", "C", "C", "C", "C", "C", "C", "C", "C", "C", "C", "C", "C", "C", "C", "C", "C", "C", "C", "C", "C", "C", "C", "C", "C", "C", "C", "C", "C", "C", "C", "C", "C", "C", "C", "C", "C", "C", "C", "C", "C", "C", "C", "C", "C", "C", "C", "C", "C", "C", "C", "C", "C", "C", "C", "C", "C", "C", "C", "C", "C", "C", "C", "C", "C", "C", "C", "C", "C", "C", "C", "C", "C", "C", "C", "C", "C", "C", "C", "C", "C", "C", "C", "C", "C", "C", "C", "C", "C", "C", "C", "C", "C", "C", "C", "C", "C", "C", "C", "C", "C", "C", "C", "C", "C", "C", "C", "C", "C", "C", "C", "C", "C", "C", "C", "C", "O", "O", "O", "O", "O", "O", "O", "Zr", "Zr", "Zr", "O", "Pd", "Pd", "Pd", "Zr", "Zr", "Zr", "Zr", "Zr", "Zr", "Pd", "Pd", "Pd", "Zr", "Zr", "Zr"], "cartesian_positions_angstrom": [[-4.785, -1.657, -15.796], [-4.799, -6.476, -15.931], [-2.179, -4.159, -15.608], [-2.291, -1.507, -14.524], [-2.835, -6.694, -13.905], [-4.644, -4.336, -14.469], [-5.55, -1.858, -12.267], [-5.349, -6.593, -12.224], [-2.858, -4.445, -12.242], [-3.957, -2.797, -12.776], [-1.482, -3.46, -13.313], [-6.409, -5.497, -10.892], [-3.947, -5.674, -10.82], [-4.898, -0.612, -10.777], [-2.345, -0.961, -10.997], [-5.531, -3.083, -10.249], [-2.792, -3.485, -10.479], [-1.078, -1.977, -9.334], [-3.69, -1.803, -9.241], [-4.924, -1.031, -9.462], [-2.404, -1.212, -9.62], [-6.39, -5.15, -9.523], [-3.908, -5.169, -9.522], [-5.18, -4.257, -9.358], [-2.643, -4.324, -9.402], [-6.305, -6.233, -8.334], [-3.818, -6.208, -8.3], [-5.042, 0.027, -8.3], [-2.495, -0.007, -8.318], [-3.762, -2.677, -8.094], [-1.247, -2.686, -8.061], [-5.054, -3.547, -8.062], [-2.538, -3.548, -8.1], [-5.039, -0.86, -6.949], [-3.78, -1.752, -6.892], [-1.266, -1.749, -6.896], [-2.521, -0.87, -6.96], [-6.295, -5.359, -6.965], [-3.789, -5.358, -6.95], [-5.038, -4.47, -6.896], [-2.529, -4.472, -6.915], [-2.525, -7.112, -5.681], [-5.04, -7.109, -5.691], [-6.301, -6.231, -5.688], [-3.782, -6.23, -5.682], [-3.78, -2.658, -5.646], [-1.267, -2.658, -5.646], [-5.04, -3.557, -5.65], [-2.523, -3.564, -5.654], [-5.037, -0.884, -4.41], [-2.521, -0.884, -4.418], [-3.777, -1.776, -4.396], [-5.039, -4.444, -4.406], [-6.296, -5.336, -4.411], [-1.262, -1.776, -4.398], [-3.783, -5.338, -4.411], [-2.522, -4.45, -4.404], [-5.036, -3.561, -3.147], [-6.294, -6.231, -3.147], [-2.518, -3.561, -3.147], [-3.777, -6.231, -3.147], [-2.518, 0.0, -3.147], [-3.777, -2.67, -3.147], [0.0, 0.0, -3.147], [-1.259, -2.67, -3.147], [-3.777, -1.78, -1.888], [-5.036, -4.451, -1.888], [-1.259, -1.78, -1.888], [-2.518, -4.451, -1.888], [-3.777, -5.341, -1.888], [-2.518, -0.89, -1.888], [-6.294, -5.341, -1.888], [-5.036, -0.89, -1.888], [-2.518, 0.0, -0.629], [-3.777, -2.67, -0.629], [0.0, 0.0, -0.629], [-1.259, -2.67, -0.629], [-2.518, -3.561, -0.629], [-3.777, -6.231, -0.629], [-5.036, -3.561, -0.629], [-6.294, -6.231, -0.629], [-3.777, -5.341, 0.629], [-2.518, -0.89, 0.629], [-6.294, -5.341, 0.629], [-5.036, -0.89, 0.629], [-1.259, -1.78, 0.629], [-2.518, -4.451, 0.629], [-3.777, -1.78, 0.629], [-5.036, -4.451, 0.629], [-2.518, -3.561, 1.888], [-3.777, -6.231, 1.888], [-5.036, -3.561, 1.888], [-6.294, -6.231, 1.888], [0.0, 0.0, 1.888], [-1.259, -2.67, 1.888], [-2.518, 0.0, 1.888], [-3.777, -2.67, 1.888], [-1.259, -1.78, 3.147], [-2.518, -4.451, 3.147], [-3.777, -1.78, 3.147], [-5.036, -4.451, 3.147], [-6.294, -5.341, 3.147], [-5.036, -0.89, 3.147], [-3.777, -5.341, 3.147], [-2.518, -0.89, 3.147], [-2.517, -7.123, 4.401], [-5.035, -3.563, 4.41], [-5.032, -7.119, 4.402], [-3.774, -2.674, 4.398], [-2.516, -3.564, 4.414], [-6.294, -6.232, 4.412], [-1.259, -2.674, 4.398], [-3.774, -6.23, 4.412], [-5.03, -0.89, 5.646], [-3.769, -1.788, 5.647], [-2.512, -0.885, 5.653], [-1.254, -1.788, 5.644], [-6.29, -5.337, 5.687], [-5.03, -4.46, 5.68], [-2.514, -4.459, 5.69], [-3.772, -5.34, 5.685], [-7.55, -7.098, 6.893], [-5.029, -7.098, 6.914], [-3.77, -2.697, 6.898], [-1.251, -2.697, 6.889], [-6.293, -6.212, 6.96], [-5.027, -3.591, 6.948], [-2.512, -3.576, 6.96], [-3.766, -6.216, 6.95], [-5.021, -0.899, 8.058], [-2.495, -0.898, 8.102], [-3.79, -1.757, 8.06], [-1.274, -1.772, 8.091], [-2.538, -4.44, 8.322], [-6.281, -5.343, 8.331], [-5.03, -4.48, 8.3], [-3.732, -5.361, 8.302], [-4.881, -0.194, 9.354], [-2.384, -0.123, 9.403], [-3.966, -2.473, 9.332], [-6.191, -6.421, 9.524], [-3.636, -6.4, 9.521], [-1.348, -2.644, 9.241], [-5.156, -3.426, 9.468], [-2.636, -3.233, 9.616], [-4.549, -1.371, 10.249], [-2.226, -0.958, 10.482], [-5.2, -3.837, 10.792], [-2.707, -3.481, 10.993], [-6.165, -6.085, 10.892], [-3.592, -5.889, 10.813], [-1.099, -1.717, 12.822], [-2.098, -0.007, 12.253], [-2.107, -4.932, 12.204], [-4.495, -2.562, 12.258], [-3.606, -0.903, 13.181], [-4.591, -4.819, 13.894], [-0.281, 0.034, 14.464], [-2.69, -2.765, 14.537], [-2.73, -0.131, 15.683], [-2.658, -4.951, 15.929], [-5.192, -2.656, 15.782], [-2.667, -2.52, 17.733], [-5.196, -0.247, 17.692], [-5.193, -4.984, 17.826], [-2.713, -4.975, 19.354], [-5.201, -2.603, 19.376], [-2.667, -0.237, 19.38], [-2.709, -2.694, 20.998], [-5.223, -0.208, 20.925], [-5.211, -4.967, 21.061]]}}], "notes_on_the_results": {"notes": ["in cell 1 some or most of the terminating atoms have left the carbon, so the face is no longer as it's named"]}, "run_times": ["structure search with the learned potential PET-MAD, 2 runs (171 to 225 atoms): 903 to 1,252 s each on 16 vCPUs (Intel Xeon).", "r²SCAN relaxation in our DFT code (171 atoms): 1,136 s on 16 vCPUs (Intel Xeon).", "r²SCAN single point in our DFT code (171 atoms): 715 s on 16 vCPUs (Intel Xeon)."]}